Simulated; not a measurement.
{"formula": "Sc4CoNi", "space_group": "C2/c", "property": "magnetic ground state among collinear orders", "method": {"name": "r²SCAN", "program": "dft", "known_error": "On metals of V to Ni other than oxides and halides in our tests, it told rightly whether a magnet has a net moment or is an antiferromagnet in 82 of 96, made strong magnets' net moments 14% too large on average, and gave moments to 13 of 22 that have no magnetic order. Its competing phases and elements may have used any of our builds. Put on one zero, their energies agreed within 0.13 meV per atom in nine of ten, but about one magnetic run in fifty ended in another state."}, "notes": ["The moments are spins alone, and a site's is that within a sphere whose radius is about 0.4 of its atom's shortest bond.", "A label such as Sc1 counts that element's sites, in the structure's order.", "r²SCAN puts the magnetic metals Cr, Fe and Co too low in energy beside many of their compounds, so one that has been made can seem unstable, most of all where that element is among its competing phases.", "Plain r²SCAN's moments in the antiferromagnetic metals that we tested were about right where the measured ones are large, but 1 to 2 μB too high where those are about 2 μB or less. Plain r²SCAN also gives moments, small or large, to many metals that have no magnetic order."], "caution": "Some of these results are doubtful; see the notes after them.", "structure": {"cell": {"a": 8.113, "b": 12.029, "c": 5.646, "beta": 122.91}, "sites": [["Sc", "8f", 0.1284, 0.1761, 0.1001], ["Sc", "8f", 0.1992, 0.4355, 0.273], ["Co", "4e", 0, 0.9998, 0.25], ["Ni", "4e", 0, 0.6366, 0.25]], "relaxed_in": "r²SCAN", "starting_structure": "a calculated one from the Alexandria database"}, "values": {"magnetic_order": "antiferromagnetic", "kind_of_order_is_decided_in_this_method": true, "net_moment_μB_per_formula_unit": 0.0, "site_moments_μB": {"Sc1": [0.19, -0.19], "Sc2": [0.1, -0.1], "Co": [0.58, -0.58], "Ni": [0.11, -0.11]}, "list_of_orders": [{"order": "the ground state's order (spins opposed in all of the Co–Sc1 pairs at 2.69 Å, none of the Co–Co pairs at 2.81 Å, all of the Sc1–Sc1 pairs at 3.27 Å, none at 3.31 Å, half of the Co–Co pairs at 6.94 Å and all at 6.96 Å)", "energy_meV_per_magnetic_atom": -12.7}, {"order": "parallel spins on Co", "energy_meV_per_magnetic_atom": 0}, {"order": "spins opposed in all of the Co–Sc1 pairs at 2.69 Å, none of the Co–Co pairs at 2.81 Å, half of the Sc1–Sc1 pairs at 3.27 Å, none at 3.31 Å, 3/4 of the Co–Co pairs at 6.94 Å and half at 6.96 Å (0.4 μB on Co)", "energy_meV_per_magnetic_atom": 6.2}]}, "ground_state": {"method": "r²SCAN", "program": "dft", "energy_above_hull_meV_per_atom": 67}, "notes_on_the_results": {"notes": ["By their coarse meshes of k-points, the list's energies can be several meV off.", "Spins are parallel out to 5.65 Å, and opposed in 2/3 of the Co–Co pairs at 6.93 Å and in none at 6.99 Å. The spins form alternating (010) layers, 6.0 Å apart.", "This is the lowest state found from 11 collinear starts. The list's distances and energies, per Co, are from rougher runs with fewer k-points, on the structure relaxed from parallel spins. With the two compared states relaxed and with the full k-points, this state lies 14.7 meV per Co below the state whose large Co spins are parallel. The list leaves out further states, from +15.0 up."]}}